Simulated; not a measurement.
{"formula": "Ag0.375Cu0.625InSe2", "space_group": "I-42d", "property": "random alloy", "of": {"alloy": "Ag1-xCuxInSe2", "x": 0.625}, "method": {"name": "r²SCAN+rVV10 on a special quasirandom cell of 96 atoms, at 0 K and without the entropy of mixing; the gap is HSE06's without spin–orbit coupling, self-consistent on one k-point, plus what a dense mesh adds in the end members, and with degenerate band edges averaged", "program": "The DFT code, and icet 4.0 for the arrangement", "known_error": "In our tests on 14 alloys of tetrahedral semiconductors, the gap (with spin–orbit coupling, where that was calculated) was on average 0.2 eV narrower than the measured one (mostly at low temperature); outside the nitrides the bowing was on average 0.1 eV off, and usually too small; and six alloys' interaction parameters lay on average 0.03 eV from those fitted to phase diagrams, usually above."}, "notes": ["The gap with spin–orbit coupling is HSE06's, less the 0.05 eV that the coupling takes from the end members' gaps in r²SCAN+rVV10, in proportion.", "The distances are means over each shared site's 4 nearest atoms.", "The formation energy is relative to fcc Cu, fcc Ag, fcc In and trigonal Se."], "structure": {"cell": {"a": 5.876, "c": 11.772}, "sites": [[{"Ag": 0.375, "Cu": 0.625}, "4a", 0, 0, 0], ["In", "4b", 0, 0, 0.5], ["Se", "8d", 0.2329, 0.25, 0.125]], "relaxed_in": "r²SCAN+rVV10", "starting_structure": "one between the relaxed AgInSe2 and CuInSe2, both begun in the structure of AgInSe2, which is a measured one from the Crystallography Open Database"}, "values": {"band_gap_eV": 0.82, "band_gap_with_spin_orbit_eV": 0.77, "gap_type": "direct", "valence_top_at": "Γ", "conduction_bottom_at": "Γ", "bowing_at_this_x_eV": 0.08, "end_members_gaps_in_this_structure_eV": {"AgInSe2": 0.93, "CuInSe2": 0.78}, "mixing_energy_meV_per_atom": 4.9, "interaction_parameter_eV_per_shared_site": 0.083, "formation_energy_eV_per_atom": -0.518, "density_g_per_cm3": 5.77, "volume_Å3_per_atom": 25.41, "volume_above_vegards_law_percent": -0.2, "mean_nearest_neighbour_distances_Å": {"Ag–Se": 2.62, "Cu–Se": 2.42}}, "ground_state": {"method": "r²SCAN+rVV10", "program": "dft", "energy_above_hull_meV_per_atom": 5}, "notes_on_the_results": {"notes": ["r²SCAN+rVV10's own gap comes to 0.09 eV, which is too near zero to be told.", "The structure is the supercell's average, in AgInSe2's symmetry, and the atoms lie up to 0.26 Å from its sites. A learned potential took the relaxation's first steps, and DFT finished it."]}, "run_times": {"this_property": ["r²SCAN+rVV10 single point, 5 runs (8 atoms): from 6 s (75 k-points, spin-polarised, light settings) to 20 s (200 k-points) on 4 vCPUs, summing to 59 s.", "r²SCAN+rVV10 relaxation (8 atoms, 75 k-points, 5 steps): 15 s on 4 vCPUs (Intel Xeon 6975P-C).", "r²SCAN+rVV10 single point with band energies, 3 runs (8 atoms, 5×5×5 k-mesh): from 12 s to 35 s (both of those: bands at 3 k-points) on 4 vCPUs, summing to 62 s.", "The learned potential PET-MAD, first guess at the structure, which DFT may not use (8 atoms): 14 s on 4 vCPUs (AMD EPYC).", "r²SCAN+rVV10 single point, 8 runs (8 atoms): from 11 s (200 k-points, light settings) to 24 s (432 k-points) on 4 vCPUs, summing to 2.2 min.", "r²SCAN+rVV10 relaxation, 2 runs (5 steps): 5 s (8 atoms, 200 k-points) and 1.8 min (96 atoms, 2×2×2 k-mesh) on 16 vCPUs (AMD EPYC).", "r²SCAN+rVV10 relaxation, 2 runs (8 atoms, 75 k-points): 10 s (2 steps) and 14 s (5 steps) on 4 vCPUs (Intel Xeon).", "r²SCAN+rVV10 single point with band energies, 3 runs: from 10 s (8 atoms, 245 k-points, bands at 105 k-points) to 30 s (8 atoms, 245 k-points, bands at 336 k-points) on 16 vCPUs, summing to 58 s.", "r²SCAN+rVV10 single point with band energies, 3 runs (8 atoms): from 8 s (12 k-points, bands at 1 k-point) to 17 s (245 k-points, bands at 3 k-points) on 4 vCPUs, summing to 33 s.", "The learned potential PET-MAD, relaxations of the shaken end members, with the choice of their supercell (96 atoms): 71 s on 4 vCPUs (AMD EPYC).", "HSE06 single point with band energies, 4 runs (8 atoms, bands at 1 k-point): from 9 s to 17 s (both of those: 75 k-points) on 16 vCPUs, summing to 54 s.", "icet and the learned potential PET-MAD, search for a special quasirandom structure, and its relaxation to start DFT from (96 atoms): 73 s on 4 vCPUs (AMD EPYC).", "r²SCAN+rVV10+SOC single point with band energies, 2 runs (8 atoms, 12 k-points, bands at 1 k-point): 20 to 22 s each on 4 vCPUs.", "HSE06 single point with unfolded bands (96 atoms, 1 k-point, bands at 1 k-point): 27 min on 32 vCPUs (Intel Xeon).", "Together these used 16 vCPU-hours.", "Its runs, timed or not, include those on its pure end members."]}}